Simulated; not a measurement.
{"formula": "Tl2BaTe2", "space_group": "R-3m", "property": "band gap under pressure", "method": {"name": "r²SCAN+rVV10, from cells of slightly less and more volume with the shape and atoms relaxed, at 0 K", "program": "dft", "known_error": "In our tests of r²SCAN on nine mostly stiff crystals without moments, the gap's dE/d ln V was on average 1.0 eV from the measured one and its dE/dP 7 meV per GPa, though a soft crystal's error per GPa can be many times that."}, "notes": ["The slopes leave out spin–orbit coupling, which can change them.", "The remaining notes are on the crystal's structure and ground state.", "The gap in r²SCAN+rVV10 is typically 20 to 30% too narrow, by our tests.", "With spin–orbit coupling a gap in r²SCAN+rVV10 is usually too narrow, so it needn't be nearer the real one than the gap without."], "caution": "Some of these results are doubtful; see the notes after them.", "structure": {"cell": {"a": 4.854, "c": 28.055}, "sites": [["Tl", "6c", 0, 0, 0.2012], ["Ba", "3a", 0, 0, 0], ["Te", "6c", 0, 0, 0.4066]], "relaxed_in": "r²SCAN+rVV10", "starting_structure": "a calculated one from the Alexandria database"}, "values": {"gap_slope_with_pressure_meV_per_GPa": -76.7, "gap_slope_with_log_volume_eV": 1.9, "least_direct_gap_slope_with_log_volume_eV": -0.66, "hydrostatic_bulk_modulus_GPa": 24.8}, "ground_state": {"method": "r²SCAN+rVV10", "program": "dft", "energy_above_hull_meV_per_atom": 19, "band_gap_eV": 1.56, "band_gap_with_spin_orbit_eV": 1.35, "magnetic_order": "none"}, "notes_on_the_results": {"notes": ["With 2% less and more volume (steps of 0.02 in ln V), and the shape and atoms relaxed, the pressure changes by +0.52 and −0.47 GPa, which is a bulk modulus of 24.8 GPa. Each 1% of volume changes a by 0.21% and c by 0.58%.", "The r²SCAN+rVV10 gap changes by −40 meV when squeezed and by +36 meV when stretched, so dE/d ln V is 1.90 eV and dE/dP is −76.7 meV per GPa.", "The least direct gap changes by +10 meV when squeezed and by −16 meV when stretched, so its dE/d ln V is −0.66 eV and its dE/dP is 26.7 meV per GPa. The two sides differ, so that slope is rough.", "A slope of under 1 eV in the volume is within the method's error, so even its sign is unsure."]}, "run_times": {"this_property": ["r²SCAN+rVV10 relaxation in a fixed cell, 3 runs (5 atoms, 242 k-points): from 8 s (1 step) to 19 s (4 steps) on 4 vCPUs (Intel Xeon), summing to 37 s.", "r²SCAN+rVV10 relaxation in a fixed cell, 2 runs (5 atoms, 242 k-points): 6 s (1 step) and 7 s (2 steps) on 16 vCPUs (Intel Xeon).", "r²SCAN+rVV10 single point with band energies, 3 runs (5 atoms, 50 k-points): from 9 s (bands at 26 k-points) to 11 s (bands at 27 k-points) on 4 vCPUs (Intel Xeon), summing to 29 s.", "Together these used 7.9 vCPU-minutes."]}}